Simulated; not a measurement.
{"formula": "CaZrP", "space_group": "P4/nmm", "property": "relaxed structure and formation energy", "method": {"name": "r²SCAN", "program": "dft", "known_error": "On compounds other than oxides and halides in our tests, it missed measured formation enthalpies by 0.06 eV per atom and volumes by 1.6% on average. Its competing phases and elements may have used any of our builds. Put on one zero, their energies agreed within 0.13 meV per atom in nine of ten, but about one magnetic run in fifty ended in another state."}, "notes": ["A learned potential took the relaxation's first steps, and DFT finished it. No distortion of lower symmetry was looked for, except any that an order of spins or orbitals brings, so the crystal may be unstable against one.", "The hull is built from a list of measured and predicted phases of these elements, in the same method. Most of those were relaxed by a learned potential and then loosely by DFT, which in a few left the potential's cell as it was.", "In our tests the cohesive energies of 22 transition metals missed by 0.4 eV per atom on average, and a compound carries its elements' errors in proportion.", "The states at the Fermi level are averaged over about 0.1 eV.", "Our list of phases has no other structure of this formula, so none was compared."], "structure": {"origin_choice": 2, "cell": {"a": 4.137, "c": 7.745}, "sites": [["Ca", "2c", 0.25, 0.25, 0.3521], ["Zr", "2a", 0.75, 0.25, 0], ["P", "2c", 0.25, 0.25, 0.7496]], "relaxed_in": "r²SCAN", "before_relaxation": {"source": "a calculated one from the Alexandria database", "space_group": "P4/nmm", "origin_choice": 2, "cell": {"a": 4.153, "c": 7.74}, "sites": [["Ca", "2c", 0.25, 0.25, 0.3523], ["Zr", "2a", 0.75, 0.25, 0], ["P", "2c", 0.25, 0.25, 0.7518]]}}, "values": {"formation_energy_eV_per_atom": -1.069, "energy_above_hull_meV_per_atom": 97, "cohesive_energy_eV_per_atom": 4.79, "band_gap_eV": 0.0, "states_at_fermi_level_per_eV_per_atom": 0.26, "unenhanced_sommerfeld_coefficient_mJ_per_K2_per_mol_of_atoms": 0.6, "density_g_per_cm3": 4.07, "volume_Å3_per_atom": 22.09, "magnetic_order": "none", "dimensions_of_bonding": 3, "is_polar": false, "nearest_neighbours_Å": {"Zr–P": 2.84, "Ca–P": 3.03}, "neighbours": {"Ca": "5 P (4 at 3.03 and 1 at 3.08 Å) and 4 Zr at 3.42 Å", "Zr": "4 P at 2.84 Å, 4 Zr at 2.93 Å and 4 Ca at 3.42 Å [ZrP₄ tetrahedron, angles 94 to 118°]", "P": "4 Zr at 2.84 Å and 5 Ca (4 at 3.03 and 1 at 3.08 Å)"}, "shortest_distances_of_other_pairs_Å": {"Ca–Ca": 3.72}, "lowest_mixture_of_other_formulas": [{"formula": "Ca5P3", "space_group": "P6_3/mcm", "share_of_atoms": 0.533, "formation_energy_eV_per_atom": -1.267, "structure_is_by_analogy": true}, {"formula": "Zr3P", "space_group": "P4_2/n", "share_of_atoms": 0.32, "formation_energy_eV_per_atom": -0.944, "structure_is_from": "the Materials Project"}, {"formula": "Zr7P4", "space_group": "C2/m", "share_of_atoms": 0.147, "formation_energy_eV_per_atom": -1.286, "structure_is_from": "the Materials Project"}], "energy_above_that_mixture_meV_per_atom": 97}, "notes_on_the_results": {"notes": ["Through its 5 P, Ca shares edges with 8 Ca and 4 Zr, and corners with 4 Ca (Ca–P–Ca 150°) and 12 Zr. Through its 4 P, Zr shares edges with 4 Ca and 4 Zr, and corners with 12 Ca and 4 Zr (Zr–P–Zr 94°).", "The formation energy is relative to fcc Ca, ω-Zr (lower in r²SCAN than its usual form) and black P (measured enthalpies usually start from red P or else from white P, which lies higher).", "No lower state came from starting with parallel or opposed spins. The first, coarse run had moments, which died in the relaxation.", "Its electrons could fill whole bands, but these overlap the next by at least 1.52 eV."]}, "run_times": {"relaxation_and_ground_state": ["The learned potential PET-MAD, first guess at the structure, which DFT may not use (6 atoms): 12 s on 4 vCPUs (AMD EPYC).", "r²SCAN single point, 11 runs: from 6 s (6 atoms, 288 k-points, light settings) to 17 s (12 atoms, 144 k-points, spin-polarised, light settings) on 4 vCPUs (Intel Xeon), summing to 2.2 min.", "r²SCAN single point (12 atoms, 144 k-points, spin-polarised, light settings): 9 s on 16 vCPUs (Intel Xeon).", "r²SCAN relaxation, 2 runs (6 atoms, 294 k-points, spin-polarised, 6 steps): 9 s each on 16 vCPUs (Intel Xeon).", "r²SCAN single point with band energies (6 atoms, 384 k-points, bands at 165 k-points): 13 s on 4 vCPUs (Intel Xeon).", "Together these used 18 vCPU-minutes."]}}